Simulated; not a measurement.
{"step": "Co(CH2CHCH2)(CO)3* → Co(CO)3* + CH2CHCH2*", "covered_by": "H*, 24 in the cell, or 15.4 a nm²", "face": "CoSi(100)", "about": "Part of a network of reactions for the thermal atomic layer deposition of CoSi on itself. The slab was cut from the crystal at rev-vdW-DF2's lattice (a = 4.419 Å), and is 7.5 Å thick, with its lowest 50% of atoms held and Co and Si outermost. In rev-vdW-DF2 it had the lowest surface energy, by only 1 to 3%, of 29 endings of 6 low-index faces that aren't polar, each in its smallest cell, at chemical potentials midway between those of the film's equilibria with its two neighbouring solids. In rev-vdW-DF2's tests of this slab with Cl, CO and an adatom, a finer k-mesh than the energies' moved an energy of adsorption by up to 0.008 eV (0.5%), a wider cell (where the site was the same) by 0.005 eV (0.3%), and more held layers by 0.01 eV (0.7%), where the percentages are of those energies' mean size. The clean slab has no moment in rev-vdW-DF2, but r²SCAN+rVV10 has a magnetic state that is 20 meV an atom lower, which isn't used.", "method": "Plane-wave PAW DFT in our DFT code. rev-vdW-DF2 made the structures and vibrations, from starts that learned potentials proposed, and r²SCAN+rVV10, optB88-vdW and RPBE are single points on those structures. optB88-vdW is close kin to rev-vdW-DF2, so their agreement shows little. RPBE has no dispersion, so it binds large fragments too weakly, to the slab and to each other. A star marks what is adsorbed. Energies are electronic, with no zero-point energy unless they say so. PET-MAD ran with D3 dispersion. The slab is Co64Si64, with its lowest 64 atoms held, in a cell of 1.56 nm² by 25 Å, with a dipole correction. Its k-mesh is 2×2 shifted for structures and 2×2 shifted for energies, which are extrapolated from a Gaussian smearing of 0.2 eV. Each energy had a search for lower electronic states. rev-vdW-DF2's also tested for a magnet, and the other methods have spin only where it found one. In a bond or a structure the slab's atoms are marked (s) and the layer's (l), and z is from the slab's highest atom under the layer alone. Atoms count as bonded within 1.22 times the sum of their covalent radii plus 0.1 Å, and hollows of different stacking aren't told apart. Wavenumbers are with the slab held still, so by the reduced mass the stretch of a bond to one of its atoms is too low, by up to about half where that atom is much the lighter. The layer is held still too, so the stretch of a heavy atom's bond to one of its light atoms can be several times too low. The layer's copies are spectators, and whatever the equation names is added to them. Every structure has that same count, which stay whole on the slab but are arranged anew, and its energy is taken against the layer alone, as its own search arranged it, which needn't be the lowest way. What is added can squeeze the spectators into the rest of a small cell, which can cost more than on a wide face at this coverage. Only a metal atom that is added, bare or in a complex, may bond to spectators, and not if one of its ligands is their like. Any other bond to one counts as another species, and so as another step. Whether such a layer would form, or last at a process's temperature, isn't tested here. Each reactant and product is at its lowest found, in a cell of its own with the whole layer. But Co(CH2CHCH2)(CO)3* was sought by landing the free molecule, so a lower form may lie behind a barrier. A path may pass through such a form, and the values still count from the given one.", "the_layer_alone_in_rev-vdW-DF2": {"copies_by_their_bonds": {"H to 1 Co and 1 Si": 24}}, "search": "The learned potential PET-MAD began 64 scans, tried tops in 96 further arrangements of the spectators, and refined the lowest. DFT tried 1 of its lowest paths, and a lower one may exist. Moves between sites, of the spectators too, are taken to be faster than the step.", "known_errors": ["Against 15 barriers of small molecules on Ru, Rh, Ir and NiAl, derived from measurements (three are those of functionals that match molecular beams, one of them RPBE), the mean absolute error was 0.41 eV (46% of the mean size) in rev-vdW-DF2, 0.50 (55%) in r²SCAN+rVV10, 0.35 (39%) in optB88-vdW and 0.16 (18%) in RPBE. On average rev-vdW-DF2 put the 7 from the gas 0.56 eV (77%) too low, the 5 splittings on the surface 0.29 eV (31%) too low and the 3 recombinations 0.28 eV (22%) too high. In rev-vdW-DF2, 29 differences between them of over 0.2 eV (0.87 on average) were 58% off, and 86% had the right sign. So rev-vdW-DF2 missed our pass mark (0.2 eV and 25%, with differences under 50% off and 85% right in sign). RPBE met it. Trends between faces are barely tested. No measured case had a halogen, a precursor or a large ligand, or was on Mo or a silicide.", "In all 26 whole reactions that were checked against tabulated enthalpies (of metal halides, carbonyls and RuO₄), all four methods put the way from the gaseous precursor to the film too far uphill, by a mean 1.6 to 1.9 eV a molecule (47% to 57% of the mean size). Their spread doesn't show this error, and how it's shared among the steps is unknown.", "That check is of clean faces. Among spectators only two values were checked, water's binding among O on Ru and CO's barrier to burning among O on Rh (with 0.44 of a layer, against the measured 0.5), and the mean absolute error was 0.18 eV (20% of the mean size) in rev-vdW-DF2, 0.33 (37%) in r²SCAN+rVV10, 0.18 (21%) in optB88-vdW and 0.27 (30%) in RPBE. These are too few for a pass.", "A lower arrangement may exist. A fragment that is no step's reactant has seldom had such a start.", "Of 161 random states and tops on covered faces, a search twice as long from another seed found one lower by over 0.1 eV for 29 (18%), by 1.12 eV at most, and only a higher one for 25. It found one for 1 of the 2 that had none.", "In 14 random cases with no spin in the narrower cells, VASP's r²SCAN+rVV10 gave the saddles' heights over their two ends within 0.008 eV of this program's on average (1.0% of their mean size), and 0.04 eV at worst."], "outcome": "The top is a saddle that was converged on DFT's forces, with a negative curvature along its mode. DFT relaxations from its two sides gave the structures before and after it. Those could stop at 0.05 eV/Å, so either may be a shelf and no true minimum. It's the highest point of a path of several stages, not all of which DFT followed. An earlier saddle, 0.15 eV lower in rev-vdW-DF2, changes how the reactants are bound, and this top is from a further search that began beyond it.", "top_above_the_reactants_eV": {"covered": {"rev-vdW-DF2": 0.72, "r²SCAN+rVV10": 0.74, "optB88-vdW": 0.7, "RPBE": 0.67, "range": "0.07 eV, 10% of their mean size (0.04 eV without RPBE)"}, "clean": {"rev-vdW-DF2": 1.17, "r²SCAN+rVV10": 1.34, "optB88-vdW": 1.11, "RPBE": 1.1}}, "top_above_the_free_molecule_eV": {"covered": {"rev-vdW-DF2": -0.08, "r²SCAN+rVV10": -0.25, "optB88-vdW": -0.05, "RPBE": 1.79, "range": "2.04 eV, 376% of their mean size (0.20 eV without RPBE)", "signs": "differ, but only by RPBE's"}, "clean": {"rev-vdW-DF2": -0.84, "r²SCAN+rVV10": -1.0, "optB88-vdW": -0.83, "RPBE": 0.93}}, "rise_of_the_top_from_the_clean_face_eV": {"rev-vdW-DF2": 0.75, "r²SCAN+rVV10": 0.75, "optB88-vdW": 0.78, "RPBE": 0.86, "range": "0.11 eV, 14% of their mean size (0.03 eV without RPBE)", "signs": "agree"}, "entrance": "PET-MAD pressed the molecule through the layer onto the slab and lifted it off in several ways, and DFT relaxed only the highest point of the lowest one or two, with the height of its centre held and springs that keep its bonds from stretching far, which can raise it. A point whose layer then moved by over 0.8 Å is passed over, so the easiest way in may be lower. It lay 1.9 Å from the slab, and at 0.07 eV against the free molecule in rev-vdW-DF2. So no clear barrier over the gas was seen, but the potential may hide one further in. The layer moved by up to 0.5 Å in that relaxation, so a point further in may lie higher.", "rates": {"about": "By transition-state theory, at kT/h over the highest in free energy of the top and the two sides, with no tunnelling, diffusion or count of equivalent paths. Where two fragments meet, a constant is per site, and is to be multiplied by both coverages. The adsorbate's atoms vibrate harmonically on a rigid slab, with imaginary modes and those under 50 cm⁻¹ raised to that, which understates the entropy of what is loosely bound. They leave out the layer's own vibrations and the entropy of its arrangements. The products apart have no energy here, so no rise to them is counted.", "°C": [200, 300, 400], "forward": {"rev-vdW-DF2_zero_point_change_to_the_top_eV": -0.01, "rev-vdW-DF2_prefactor_over_the_top_at_300_°C_per_s": "2.3e+13", "log10_rate_constant_per_s": {"rev-vdW-DF2": [5.8, 7.1, 8.1], "r²SCAN+rVV10": [5.6, 7.0, 8.0], "optB88-vdW": [5.9, 7.3, 8.2], "RPBE": [6.3, 7.5, 8.5], "range": [0.7, 0.5, 0.5], "range_without_RPBE": [0.3, 0.3, 0.2]}}, "from_the_gas": {"about": "Of an ideal gas that is trapped at every collision, and then either leaves or takes this step, on 15 sites a nm². It assumes a free way to where the path begins, which may be a ready hole in the layer, so the real chance may be orders of magnitude lower.", "collisions_per_site_and_s_at_10_Pa": [6000.0, 5400.0, 5000.0], "log10_chance_per_collision_if_the_way_in_is_free": {"rev-vdW-DF2": [-5.5, -5.5, -5.5], "r²SCAN+rVV10": [-3.7, -4.0, -4.2], "optB88-vdW": [-5.8, -5.8, -5.7], "RPBE": [-25.4, -21.9, -19.5], "range": [21.7, 17.9, 15.3], "range_without_RPBE": [2.1, 1.8, 1.5]}}}, "in_rev-vdW-DF2": {"apart": {"Co(CH2CHCH2)(CO)3*": "Co to 1 Co and 1 Si; C to 1 Co (×2)"}, "along_the_path": {"before": {"eV_against_the_top_on_the_structures_mesh": -0.5, "parting_Co1–C7_Å": 2.04, "bonded": "Co to 1 Co and 1 Si; C to 1 Co and 1 Si; C to 1 Co (×2)"}, "top": {"eV_against_the_top_on_the_structures_mesh": 0.0, "parting_Co1–C7_Å": 2.75, "bonded": "Co to 2 Co and 1 Si; C to 1 Co and 1 Si; C to 1 Co"}, "after": {"eV_against_the_top_on_the_structures_mesh": -1.18, "parting_Co1–C7_Å": 5.36, "bonded": "Co to 2 Co and 1 Si; C to 1 Co and 1 Si; H to 1 Co; C to 1 Co"}}, "at_the_top": {"bonds_to_the_slab_Å": {"Co1–Si(s)": [2.34], "Co1–Co(s)": [2.62, 2.75], "C2–Co(s)": [2.15], "C2–Si(s)": [2.22], "C14–Co(s)": [1.85]}, "own_bonds_Å": {"C2–C5": 1.45, "C5–C7": 1.37, "Co1–C10": 1.78, "C10–O11": 1.16, "Co1–C12": 1.76, "C12–O13": 1.16, "Co1–C14": 1.96, "C14–O15": 1.18}, "bader_charge_e": -0.56, "bader_charges_e": {"Co1": 0.44, "C2": -0.34, "C5": -0.03, "C7": -0.06, "C10": 0.88, "O11": -1.12, "C12": 0.91, "O13": -1.12, "C14": 0.78, "O15": -1.11}, "work_function_eV": {"the_layer_alone": 4.58, "with_it": 4.63}, "wavenumbers_cm-1": "163i 45 59 72 78 100 103 110 114 138 163 183 241 253 352 359 365 423 433 463 480 492 503 525 569 680 748 870 937 975 1051 1093 1216 1271 1374 1417 1523 1792 1947 1979 2911 3013 3051 3079 3164", "to_the_nearest_spectators_Å": ["H3–H(l) 2.06", "H4–H(l) 2.18", "C14–H(l) 2.33"], "structure_Å": "Co1 0.00 0.00 1.75; C2 -3.50 2.04 1.87; H3 -4.51 1.68 2.13; H4 -3.40 3.11 2.08; C5 -2.55 1.24 2.61; H6 -2.85 0.21 2.83; C7 -1.47 1.78 3.25; H8 -0.99 1.25 4.08; H9 -1.19 2.82 3.10; C10 1.08 1.07 2.68; O11 1.74 1.65 3.44; C12 -0.81 -1.10 2.87; O13 -1.24 -1.86 3.63; C14 1.45 -1.31 1.70; O15 2.24 -1.59 2.54; Co(s) 0.16 0.82 -0.87; Si(s) -1.43 -0.65 0.02; Co(s) 0.86 -1.76 0.01; Si(s) -4.50 2.41 -0.08; Co(s) -2.45 1.46 0.08; H(l) -5.73 1.29 0.53; H(l) -2.50 4.42 0.57; H(l) -0.09 -2.76 0.73"}}, "notes": ["In RPBE the reactant lies above the free molecule at this structure, so barriers and rates from that state mean little there."], "doubts": ["Some of these results are doubtful; see the notes after them."], "notes_on_the_results": {"doubts": ["In rev-vdW-DF2 1 of 5 starts of Co(CH2CHCH2)(CO)3* didn't stay as they were. The lowest of those bonded to a spectator, or changed or pushed off one, 0.06 eV below the given state, which may be short-lived.", "Co(CH2CHCH2)(CO)3* on the clean face has a moment, but r²SCAN+rVV10 would make the whole slab a magnet. So that method ran without spin, and its energy includes rev-vdW-DF2's change with spin, of -0.00 eV.", "In rev-vdW-DF2 2 of 6 starts of Co(CH2CHCH2)(CO)3* on the clean face didn't stay as they were. The lowest of those became Co(CH2CHCH2)(CO)2* + CO*, 0.00 eV below the given state, which may be short-lived."]}, "run_times": ["a search for a fragment's layers with the learned potential PET-MAD (165 atoms): 6,448 s on 16 vCPUs (Intel Xeon).", "anneals by molecular dynamics, and relaxations with a learned potential, and not DFT (152 atoms): 93 s on one shared H100.", "relaxations with a learned potential, and not DFT (152 atoms): 2 s on one shared H100.", "rev-vdW-DF2 relaxation of a slab in our DFT code, 4 runs (152 atoms): 98 to 201 s each on 16 vCPUs (AMD EPYC).", "rev-vdW-DF2 single point on a slab in our DFT code, with a search for lower electronic states, 4 runs (152 to 167 atoms): 52 to 2,163 s each on 16 vCPUs (AMD EPYC, Intel Xeon).", "a search for a fragment's poses with the learned potential PET-MAD (143 atoms): 3,067 s on 16 vCPUs (AMD EPYC).", "a search for a step's saddles with the learned potential PET-MAD, 3 runs (143 to 167 atoms): 5,061 to 9,754 s each on 16 vCPUs (AMD EPYC, Intel Xeon).", "a search for a fragment's poses among spectators with the learned potential PET-MAD (167 atoms): 1,666 s on 16 vCPUs (AMD EPYC).", "rev-vdW-DF2 search for a saddle and its ends in our DFT code, with the learned potential PET-MAD choosing the steps, 2 runs (167 atoms): 849 to 3,244 s each on 16 vCPUs (AMD EPYC, Intel Xeon).", "r²SCAN+rVV10 single point on a slab in our DFT code, with a search for lower electronic states, 2 runs (152 to 167 atoms): 201 to 966 s each on 16 vCPUs (AMD EPYC, Intel Xeon).", "optB88-vdW single point on a slab in our DFT code, with a search for lower electronic states, 2 runs (152 to 167 atoms): 39 to 101 s each on 16 vCPUs (AMD EPYC, Intel Xeon).", "RPBE single point on a slab in our DFT code, with a search for lower electronic states, 2 runs (152 to 167 atoms): 28 to 68 s each on 16 vCPUs (AMD EPYC, Intel Xeon).", "rev-vdW-DF2 force constants of an adsorbate by finite differences in our DFT code, 3 runs (167 atoms): 1,126 to 1,568 s each on 16 vCPUs (Intel Xeon)."]}